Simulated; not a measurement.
{"formula": "InGa3O6", "space_group": "P-1", "property": "point defect", "of": {"defect": "Sn on In's site"}, "method": {"name": "r²SCAN supercell at one k-point, searched from several starting structures in PBEsol, corrected for its size, and set against HSE06's band edges", "program": "VASP 6.6.1, with our DFT code for the band edges and the permittivity, and pydefect 0.10.1 for the correction", "known_error": "Twenty donors' levels were 0.15 eV from measured ones on average, but the seven deeper than 0.1 eV were 0.4 off and the worst 1.4; formation energies were 0.5 eV off for Schottky and Frenkel pairs, nearly all in halides, and a like calculation of neutral oxygen vacancies was 0.8 eV off."}, "notes": ["Charges from +1 to −1 were calculated, in a supercell of 80 atoms whose images lie 9.7 Å apart. There, at one mean-value k-point, away from Γ, VASP relaxed eight defect structures with PBEsol, and then, with r²SCAN, the best at each charge that the defect held. A relaxation stops, often at its first step in the second functional, once it is predicted to gain under 4 meV more in the first or 8 meV in the second, and that gain is counted. One that runs out of steps may have up to 50 meV left. The size correction (after Kumagai and Oba) uses a static permittivity of 9.4 to 12.1 by axis.", "A DX centre isn't ruled out, since the search has missed that deep state of charge −1 in other such donors. Only the nearest neighbours are listed, so longer bonds may be left out. HSE06 often makes so wide a gap too narrow, by a few tenths of an eV or, in the widest, by over 2 eV, so levels may lie further from one edge or both than is given, and one just inside the true gap may be missed. The edges' error also passes into the formation energies of charged states, and of those with a shallow or localised carrier.", "The remaining notes are on the crystal's structure and ground state.", "The gap in r²SCAN is typically 20 to 30% too narrow, by our tests."], "values": {"host_band_gap_eV": 3.76, "stable_charges": [1, 0], "transition_levels": [{"charges": "+1/0", "above_valence_band_eV": 3.73, "below_conduction_band_eV": 0.03, "kind": "shallow donor"}], "formation_energy_with_fermi_level_at_valence_band_top_eV": {"+1": -3.16, "0": 0.57}, "formation_energy_with_fermi_level_in_mid_gap_eV": -1.28, "growth_for_these_energies": {"favours_the_defect": "most", "chemical_potentials_from_elements_at_0_K_eV": {"Sn": 0.0, "In": -0.43}, "in_equilibrium_with": ["the phases into which the crystal would decompose, in its place", "elemental Sn", "solid Ga₂O₃ from the Materials Project", "solid SnO₂ from the Materials Project"]}}, "structure": {"cell": {"a": 6.289, "b": 6.498, "c": 6.677, "alpha": 72, "beta": 61.95, "gamma": 75.79}, "sites": [["In", "2i", 0.0768, 0.3118, 0.195], ["Ga", "2i", 0.1081, 0.1729, 0.7089], ["Ga", "2i", 0.4052, 0.8117, 0.2941], ["Ga", "2i", 0.4222, 0.6883, 0.8169], ["O", "2i", 0.0628, 0.6664, 0.0614], ["O", "2i", 0.1295, 0.9665, 0.2635], ["O", "2i", 0.2392, 0.3233, 0.4042], ["O", "2i", 0.3013, 0.6778, 0.6035], ["O", "2i", 0.3683, 0.0101, 0.7688], ["O", "2i", 0.4555, 0.3527, 0.9321]], "relaxed_in": "r²SCAN", "starting_structure": "an ordered model of a disordered alloy, made by putting other elements into a structure from the Materials Project or the Crystallography Open Database and relaxing it with the learned potential PET-OMat"}, "ground_state": {"method": "r²SCAN", "program": "our DFT code", "energy_above_hull_meV_per_atom": 12, "magnetic_order": "none"}, "notes_on_the_results": {"notes": ["Aligned by the mean electrostatic potential, HSE06's valence-band top lies 0.84 eV below r²SCAN's, and its conduction-band bottom 0.29 eV above r²SCAN's, whose gap is 2.63 eV with the supercell's settings. Unless it is said below, a deep level stays put while those edges move, so its depth changes by that edge's shift.", "The level (+1/0) is shallow: no deeper state of its electron was found by a search that began in PBEsol, and a hydrogen-like model with a calculated band mass of 0.25 free-electron masses binds it by roughly 0.03 eV.", "At a charge of +1, it has 6 O at 2.04 to 2.12 Å, where In had 6 O at 2.11 to 2.22 Å.", "These energies put the crystal 12 meV per atom above its competing phases of other formulas, which is within the functional's error, so it is taken as level with them, which narrows the chemical potentials' range or fixes them.", "O₂ is taken as no richer than at 1000 K and 1 bar, and all else is at 0 K. With the Fermi level less than 3.16 eV above the valence-band top its energy is below zero, so it would form until it had pushed the Fermi level back."]}, "run_times": {"this_property": ["Our DFT code, r²SCAN single point (20 atoms, 48 k-points): 10 s on 4 vCPUs (AMD EPYC).", "Our DFT code, HSE06 single point with band energies (20 atoms, 48 k-points, bands at 3 k-points): 2.9 min on 16 vCPUs (AMD EPYC).", "Our DFT code, r²SCAN single point with band energies (20 atoms, 100 k-points, bands at 4 k-points): 9 s on 16 vCPUs (AMD EPYC).", "Our DFT code, r²SCAN DFPT Γ-point phonons, permittivity and Born charges with their ground state (20 atoms, 80 k-points, 80-point k-mesh for the density and further k-points of its own for the field's response): 2.5 min on 16 vCPUs (AMD EPYC).", "pydefect, finite-size charge corrections, 8 runs: 2 to 3 s each on 4 vCPUs (AMD EPYC), summing to 17 s.", "Its runs, timed or not, include those on the perfect crystal, and any on an element, but not those behind its hull of competing phases."]}}